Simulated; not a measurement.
{"formula": "Si3N4", "space_group": "P6_3/m", "property": "a dopant's or impurity's charge states, levels and formation energy", "of": {"defect": "Ca on Si's site"}, "series": ["Guests on Si's site in Si3N4 (P6_3/m)", "Ca on Si's site in different crystals"], "results": {"r²SCAN": {"method": {"name": "r²SCAN supercell at one k-point, searched from several starting structures in PBEsol, corrected for its size, and set against HSE06's band edges, with the energies of the states that are stable or nearly so from a larger supercell of 168 atoms", "program": "VASP 6.6.1 for the supercells and the alignment of the band edges, and our DFT code for the host's permittivities, gap in HSE06 and competing phases, with our own scripts for the search, the relaxations and the size correction", "known_error": "As it's run here, against 16 measured levels of s and p elements on a site (12 in Si or Ge), this method was 0.09 eV off on average, or 7% of the gap (34% at worst), where guessing mid-gap is 31% off. That passed our mark. It gave no value for 2 more. The tests of the method as it's run here weren't blind: the calculation, and our rules for which values count, were refined after results on those cases had been seen, though nothing was fitted to them. Formation energies were checked only for 8 interstitial 3d metals in Si, and were 0.43 eV (16%) from measured ones on average, and mostly too low.", "formation_energies": "They are VASP's, all lowered by 0.17 eV, which is our DFT code's difference from it on single points at a charge of −2, each with its own elements. That is because VASP's PAW files here are lighter. At a charge of +1 the shifted energy still lies about 0.15 eV below our DFT code's."}, "values": {"host_band_gap_in_HSE06_eV": 5.77, "stable_charges": [0, -1, -2], "further_charges_may_be_stable": true, "transition_levels": [{"charges": "0/-1", "above_valence_band_eV": 1.23, "below_conduction_band_eV": 4.54}, {"charges": "-1/-2", "above_valence_band_eV": 2.21, "below_conduction_band_eV": 3.56}], "formation_energy_with_fermi_level_at_valence_band_top_eV": {"0": 6.62, "-1": 7.85, "-2": 10.05}, "formation_energy_with_fermi_level_in_mid_gap_eV": 4.29, "growth_for_these_energies": {"favours_the_defect": "most", "chemical_potentials_from_elements_at_0_K_eV": {"Ca": -2.37, "Si": -1.6}, "in_equilibrium_with": ["N₂ gas at 1000 K and 1 bar", "solid Ca₂Si₅N₈ from the Materials Project"]}, "unpaired_electrons": {"0": 2, "-1": 1, "-2": 0}, "capture_of_a_carrier": {"charge_before": -1, "captures": "electron", "zero_phonon_line_eV": 3.56, "relaxation_energy_eV": 1.04, "mean_phonon_energy_meV": null, "huang_rhys_factor": null, "classical_barrier_to_nonradiative_capture_eV": null, "emission_peak_if_radiative_eV": 2.53, "emission_width_at_300_K_eV": 0.76}}, "bader_charges": {"method": "Bader's partition of r²SCAN's density in our DFT code, on VASP's structures and spins, in units of e. They are usually much smaller than formal charges.", "by_the_cell's_charge": {"+1": {"guest": 1.52, "atom_that_it_replaces": 3.22, "nearest_neighbours": [{"element": "N", "count": 5, "mean_charge": -2.2, "in_the_perfect_crystal": -2.41}]}, "0": {"guest": 1.5, "atom_that_it_replaces": 3.22, "nearest_neighbours": [{"element": "N", "count": 4, "mean_charge": -2.19, "in_the_perfect_crystal": -2.41}]}, "−1": {"guest": 1.49, "atom_that_it_replaces": 3.22, "nearest_neighbours": [{"element": "N", "count": 4, "mean_charge": -2.33, "in_the_perfect_crystal": -2.41}]}, "−2": {"guest": 1.44, "atom_that_it_replaces": 3.22, "nearest_neighbours": [{"element": "N", "count": 4, "mean_charge": -2.34, "in_the_perfect_crystal": -2.41}]}}}, "second_code": {"method": "Our DFT code repeated the stable states in r²SCAN as single points on VASP's structures and spins, with its own PAW files and its own energies of the elements. It then searched each for a lower electronic state, with the spin free and the atoms held. The structures, the band edges, any change in a larger supercell and any hydrogen-like estimate are taken from the first calculation, so those aren't checked.", "levels_above_valence_band": {"(0/−1)": {"VASP_eV": 1.23, "dft_eV": 1.2, "difference_as_percent_of_the_gap": -0.5}, "(−1/−2)": {"VASP_eV": 2.21, "dft_eV": 2.09, "difference_as_percent_of_the_gap": -2.0}}, "formation_energy_from_the_elements_in_mid_gap": {"VASP_eV": 3.69, "dft_eV": 3.52, "difference_as_percent": -4.7}, "search_by_charge": {"+1": "It found no state more than 0.05 eV lower.", "0": "It found no state more than 0.05 eV lower.", "−1": "It found no state more than 0.05 eV lower.", "−2": "It found no state more than 0.05 eV lower."}}, "g0w0": {"method": "Our DFT code ran G₀W₀ from r²SCAN, without spin–orbit coupling, on the host's own cell, with a k-mesh of 5×2×2, and on the defect's closed shells, with the supercell's 84 sites and one k-point. A closed shell's quasiparticle gives the level with the atoms held, and our own code corrects that for the cell's size, taking its charge as a point. VASP's energy of the relaxation that follows is added where an electron leaves, and subtracted where one arrives. A level that takes several electrons at once is the mean of its steps. These levels weren't converged in the cell's size or checked against measurements, and a d or f level can depend strongly on the functional from which G₀W₀ starts.", "host's_gap_eV": 6.63, "levels": {"(−1/−2)": {"r²SCAN's_level_as_percent_of_HSE06's_gap": 38, "G₀W₀'s_level_above_its_valence_band_eV": 2.2, "as_percent_of_its_gap": 33, "steps": [{"from_charge": -2, "to_charge": -1, "G₀W₀'s_level_with_the_atoms_held_eV": 1.12, "r²SCAN's_relaxation_energy_eV": 1.11, "change_in_a_larger_supercell_eV": -0.03}]}}}}, "HSE06": {"method": {"name": "HSE06 supercell at one k-point, with the atoms relaxed from where r²SCAN left them after a search in PBEsol, and corrected for its size, with r²SCAN's changes of energy in a larger supercell of 168 atoms", "program": "Our DFT code, after the semilocal runs in VASP 6.6.1, with our own scripts for the search, the relaxations and the size correction", "known_error": "As it's run here, against 18 measured levels of s and p elements on a site (13 in Si or Ge), this method was 0.08 eV off on average, or 9% of the gap (36% at worst), and mostly too high, where guessing mid-gap is 32% off. That passed our mark. The tests of the method as it's run here weren't blind: the calculation, and our rules for which values count, were refined after results on those cases had been seen, though nothing was fitted to them."}, "values": {"host_band_gap_eV": 5.77, "stable_charges": null, "transition_levels": [{"charges": "+4/+1", "above_valence_band_eV": null, "below_conduction_band_eV": null}, {"charges": "+1/0", "above_valence_band_eV": null, "below_conduction_band_eV": null}, {"charges": "0/-1", "above_valence_band_eV": 1.01, "below_conduction_band_eV": 4.75}, {"charges": "-1/-2", "above_valence_band_eV": 1.8, "below_conduction_band_eV": 3.97}], "capture_of_a_carrier": {"charge_before": -1, "captures": "electron", "zero_phonon_line_eV": 3.97, "relaxation_energy_eV": 1.27, "mean_phonon_energy_meV": null, "huang_rhys_factor": null, "classical_barrier_to_nonradiative_capture_eV": null, "emission_peak_if_radiative_eV": 2.69, "emission_width_at_300_K_eV": 0.8}}}, "DD-RSH-CAM": {"method": {"name": "DD-RSH-CAM supercell at one k-point, with the atoms relaxed from where r²SCAN left them after a search in PBEsol, and corrected for its size, with r²SCAN's changes of energy in a larger supercell of 168 atoms", "program": "Our DFT code, after the semilocal runs in VASP 6.6.1, with our own scripts for the search, the relaxations and the size correction", "known_error": "As it's run here, against 16 measured levels of s and p elements on a site (13 in Si or Ge), this method was 0.10 eV off on average, or 10% of the gap (42% at worst), and mostly too high, where guessing mid-gap is 31% off. That passed our mark. It gave no value for 2 more. The tests of the method as it's run here weren't blind: the calculation, and our rules for which values count, were refined after results on those cases had been seen, though nothing was fitted to them."}, "values": {"host_band_gap_eV": 6.87, "stable_charges": null, "transition_levels": [{"charges": "+4/+1", "above_valence_band_eV": null, "below_conduction_band_eV": null}, {"charges": "+1/0", "above_valence_band_eV": null, "below_conduction_band_eV": null}, {"charges": "0/-1", "above_valence_band_eV": 1.72, "below_conduction_band_eV": 5.15}, {"charges": "-1/-2", "above_valence_band_eV": 2.42, "below_conduction_band_eV": 4.45}], "capture_of_a_carrier": {"charge_before": -1, "captures": "electron", "zero_phonon_line_eV": 4.45, "relaxation_energy_eV": 1.62, "mean_phonon_energy_meV": null, "huang_rhys_factor": null, "classical_barrier_to_nonradiative_capture_eV": null, "emission_peak_if_radiative_eV": 2.83, "emission_width_at_300_K_eV": 0.89}}}}, "agreement": "This defect has no settled list of stable charges in HSE06 or DD-RSH-CAM, so the functionals aren't compared on those, or on whether it has donor or acceptor levels. Of the levels that can be compared, (0/−1) differs most: r²SCAN, HSE06 and DD-RSH-CAM put it 21%, 18% and 25% of the way up their gaps, and differ by 7% of the gap. Levels that aren't settled in HSE06 and DD-RSH-CAM are left out of this comparison, and may differ more. These results aren't independent: the hybrids start from r²SCAN's structures and spins, or from each other's, and try no other charge, and r²SCAN takes HSE06's band edges.", "formation_energy_from_the_elements_in_mid_gap": {"about": "The guest comes from its element at 0 K, and any atom that it replaces returns to its own, so no compound limits their chemical potentials. The Fermi level is in the middle of HSE06's gap, and each method has its own lowest charge there. The elements have r²SCAN's structures and magnetic orders in each method, but for weak moments and moves worth under 0.05 eV, and any change that r²SCAN found in a larger supercell is added in each. Unless it's noted otherwise, the r²SCAN and rev-vdW-DF2 values are VASP's, shifted by our DFT code's difference from it on single points in r²SCAN. The HSE06 value comes from the same code and supercells as its levels, with no dispersion forces. The rev-vdW-DF2 value comes from single points in VASP on r²SCAN's structures and spins, at each charge within 0.5 eV of the lowest in r²SCAN. HSE06's and rev-vdW-DF2's formation energies haven't been checked against measurements.", "r²SCAN": {"program": "VASP, shifted towards our DFT code", "charge": -2, "energy_eV": 3.52}, "HSE06": {"program": "our DFT code", "charge": -2, "energy_eV": 3.56, "by_charge_with_fermi_level_at_valence_band_top_eV": {"0": 6.52, "−1": 7.53, "−2": 9.33}}, "rev-vdW-DF2": {"program": "VASP, shifted towards our DFT code", "charge": -2, "energy_eV": 3.28}, "agreement": {"on_the_sign": "they agree", "spread_eV": 0.28, "spread_as_percent_of_the_mean_size": 8}}, "explaining_quantities": {"about": "These are for the first supercell, and the charges that came out stable, except those whose energy is only an estimate. Each functional relaxes from the last one's structure, and stops once it's predicted to gain under 8 meV more (16 in r²SCAN, after its first step), so distances may be a few hundredths of an Å off its own minimum, or still the last one's. One k-point can split bonds that should be equal, by as much as 6% for a soft centre in a narrow gap, and so a splitting of that size doesn't show a real distortion. A guest's move off its site may be false too. Orbitals are Kohn–Sham ones at the supercell's one k-point, which misses the band edges, and count from that functional's own valence-band top with no correction for the cell's charge, so they aren't transition levels. The nearest atoms needn't all be bonded.", "host_band_edges_on_r²SCAN's_structure_with_the_mean_potentials_aligned": {"r²SCAN": {"valence_band_top_eV": 0.0, "conduction_band_bottom_eV": 4.98}, "HSE06": {"valence_band_top_eV": -0.69, "conduction_band_bottom_eV": 5.08}}, "host_static_permittivity_in_r²SCAN_principal_values": [7.8, 7.8, 7.8], "r²SCAN": {"moments_and_shares": "within VASP's atomic spheres", "nearest_atoms_of_the_replaced_atom_Å": {"N": [1.73, 1.73, 1.74, 1.74]}, "by_charge": {"+1": {"is_settled": false, "nearest_atoms_Å": {"N": [2.26, 2.4, 2.42, 2.45, 2.73]}, "guest_off_its_site_Å": 2.26, "largest_move_of_a_host_atom_Å": 0.28, "the_cell's_moment_μB": 3, "moment_on_the_guest_μB": -0.01, "highest_filled_orbital": {"eV": -0.01, "percent_on_the_guest": 1}, "lowest_empty_orbital": {"eV": 0.3, "percent_on_the_guest": 0}}, "0": {"nearest_atoms_Å": {"N": [2.24, 2.34, 2.44, 2.45, 2.75]}, "guest_off_its_site_Å": 2.25, "largest_move_of_a_host_atom_Å": 0.32, "the_cell's_moment_μB": 2, "moment_on_the_guest_μB": -0.01, "highest_filled_orbital": {"eV": 0.13, "percent_on_the_guest": 1}, "lowest_empty_orbital": {"eV": 0.77, "percent_on_the_guest": 0}}, "-1": {"nearest_atoms_Å": {"N": [2.26, 2.34, 2.35, 2.43]}, "guest_off_its_site_Å": 2.13, "largest_move_of_a_host_atom_Å": 0.25, "the_cell's_moment_μB": 1, "moment_on_the_guest_μB": 0.0, "highest_filled_orbital": {"eV": 0.35, "percent_on_the_guest": 0}, "lowest_empty_orbital": {"eV": 1.43, "percent_on_the_guest": 0}}, "-2": {"nearest_atoms_Å": {"N": [2.12, 2.12, 2.14, 2.15]}, "guest_off_its_site_Å": 0.19, "largest_move_of_a_host_atom_Å": 0.48, "the_cell's_moment_μB": 0, "highest_filled_orbital": {"eV": 0.27, "percent_on_the_guest": 1}, "lowest_empty_orbital": {"eV": 5.33, "percent_on_the_guest": 3}}}}, "HSE06": {"moments_and_shares": "Hirshfeld's and Voronoi's, in our DFT code", "nearest_atoms_of_the_replaced_atom_Å": {"N": [1.73, 1.73, 1.74, 1.74]}, "by_charge": {"+4": {"is_settled": false, "nearest_atoms_Å": {"N": [2.31, 2.63, 2.65, 2.7, 2.74, 2.75, 2.87, 2.87], "Si": [2.87]}, "guest_off_its_site_Å": 2.0, "largest_move_of_a_host_atom_Å": 2.04, "the_cell's_moment_μB": 0, "highest_filled_orbital": {"eV": 0.35, "percent_on_the_guest": 2}, "lowest_empty_orbital": {"eV": 4.17, "percent_on_the_guest": 1}}, "+1": {"is_settled": false, "nearest_atoms_Å": {"N": [2.25, 2.35, 2.44, 2.44, 2.75]}, "guest_off_its_site_Å": 2.24, "largest_move_of_a_host_atom_Å": 0.34, "the_cell's_moment_μB": 3, "moment_on_the_guest_μB": 0.01, "highest_filled_orbital": {"eV": -0.01, "percent_on_the_guest": 1}, "lowest_empty_orbital": {"eV": 1.38, "percent_on_the_guest": 0}}, "0": {"is_settled": false, "nearest_atoms_Å": {"N": [2.23, 2.33, 2.44, 2.45, 2.76]}, "guest_off_its_site_Å": 2.23, "largest_move_of_a_host_atom_Å": 0.34, "the_cell's_moment_μB": 2, "moment_on_the_guest_μB": 0.01, "highest_filled_orbital": {"eV": 0.14, "percent_on_the_guest": 1}, "lowest_empty_orbital": {"eV": 1.73, "percent_on_the_guest": 1}}, "-1": {"is_settled": false, "nearest_atoms_Å": {"N": [2.22, 2.32, 2.33, 2.42]}, "guest_off_its_site_Å": 2.1, "largest_move_of_a_host_atom_Å": 0.25, "the_cell's_moment_μB": 1, "moment_on_the_guest_μB": 0.0, "highest_filled_orbital": {"eV": 0.26, "percent_on_the_guest": 0}, "lowest_empty_orbital": {"eV": 2.36, "percent_on_the_guest": 0}}, "-2": {"is_settled": false, "nearest_atoms_Å": {"N": [2.11, 2.11, 2.12, 2.13]}, "guest_off_its_site_Å": 0.19, "largest_move_of_a_host_atom_Å": 0.47, "the_cell's_moment_μB": 0, "highest_filled_orbital": {"eV": 0.22, "percent_on_the_guest": 1}, "lowest_empty_orbital": {"eV": 6.13, "percent_on_the_guest": 1}}}}, "DD-RSH-CAM": {"moments_and_shares": "Hirshfeld's and Voronoi's, in our DFT code", "nearest_atoms_of_the_replaced_atom_Å": {"N": [1.73, 1.74, 1.74, 1.74]}, "by_charge": {"+4": {"is_settled": false, "nearest_atoms_Å": {"N": [2.3, 2.63, 2.65, 2.72, 2.76, 2.76, 2.87, 2.87]}, "guest_off_its_site_Å": 1.98, "largest_move_of_a_host_atom_Å": 2.05, "the_cell's_moment_μB": 0, "highest_filled_orbital": {"eV": 0.33, "percent_on_the_guest": 2}, "lowest_empty_orbital": {"eV": 5.3, "percent_on_the_guest": 1}}, "+1": {"is_settled": false, "nearest_atoms_Å": {"N": [2.24, 2.36, 2.43, 2.45, 2.76]}, "guest_off_its_site_Å": 2.22, "largest_move_of_a_host_atom_Å": 0.35, "the_cell's_moment_μB": 3, "moment_on_the_guest_μB": 0.01, "highest_filled_orbital": {"eV": 0.01, "percent_on_the_guest": 1}, "lowest_empty_orbital": {"eV": 2.82, "percent_on_the_guest": 0}}, "0": {"is_settled": false, "nearest_atoms_Å": {"N": [2.22, 2.33, 2.43, 2.46, 2.77]}, "guest_off_its_site_Å": 2.22, "largest_move_of_a_host_atom_Å": 0.35, "the_cell's_moment_μB": 2, "moment_on_the_guest_μB": 0.01, "highest_filled_orbital": {"eV": 0.08, "percent_on_the_guest": 1}, "lowest_empty_orbital": {"eV": 3.19, "percent_on_the_guest": 1}}, "-1": {"is_settled": false, "nearest_atoms_Å": {"N": [2.2, 2.31, 2.31, 2.42]}, "guest_off_its_site_Å": 2.07, "largest_move_of_a_host_atom_Å": 0.26, "the_cell's_moment_μB": 1, "moment_on_the_guest_μB": 0.0, "highest_filled_orbital": {"eV": 0.26, "percent_on_the_guest": 0}, "lowest_empty_orbital": {"eV": 3.95, "percent_on_the_guest": 0}}, "-2": {"is_settled": false, "nearest_atoms_Å": {"N": [2.11, 2.11, 2.12, 2.13]}, "guest_off_its_site_Å": 0.18, "largest_move_of_a_host_atom_Å": 0.46, "the_cell's_moment_μB": 0, "highest_filled_orbital": {"eV": 0.22, "percent_on_the_guest": 1}, "lowest_empty_orbital": {"eV": 7.24, "percent_on_the_guest": 1}}}}}, "structure": {"host": {"relaxed_in": "r²SCAN", "relaxed_by": "our DFT code", "cell": {"a": 7.606, "c": 2.906}, "sites": [["Si", "6h", 0.1754, 0.406, 0.25], ["N", "2c", "1/3", "2/3", 0.25], ["N", "6h", 0.3303, 0.2991, 0.25]], "starting_structure": "a measured one from the Crystallography Open Database"}, "defect_in_r²SCAN": {"supercell_vectors_Å": [[3.803, -6.587, 5.812], [-7.606, 0.0, 5.812], [-3.803, -6.587, -5.812]], "the_16_nearest_atoms_from_the_guest_by_charge_Å": {"+1, not settled": [["N", 1.59, 1.61, 0.04], ["N", -1.02, 1.55, -1.52], ["N", -1.0, 1.51, 1.61], ["N", -2.44, -0.24, 0.02], ["N", 1.05, -2.52, 0.03], ["N", 2.41, -0.61, -1.41], ["N", 2.41, -0.62, 1.49], ["Si", 2.33, 1.17, -1.39], ["Si", -2.49, 0.73, -1.46], ["Si", 2.53, -1.57, 0.04], ["Si", -2.24, -1.98, 0.02], ["Si", 2.34, 1.17, 1.46], ["Si", -2.5, 0.72, 1.5], ["N", -1.32, -2.34, -1.42], ["N", -1.32, -2.34, 1.46], ["Si", 0.26, -3.1, -1.43]], "0": [["N", 1.61, 1.55, 0.1], ["N", -1.01, 1.55, -1.43], ["N", -0.98, 1.46, 1.69], ["N", -2.43, -0.26, 0.08], ["N", 1.06, -2.54, 0.09], ["N", 2.43, -0.63, -1.35], ["Si", -2.45, 0.73, -1.42], ["Si", 2.34, 1.15, -1.33], ["N", 2.43, -0.64, 1.56], ["Si", -2.22, -1.99, 0.08], ["Si", 2.54, -1.59, 0.1], ["N", -1.3, -2.34, -1.36], ["Si", 2.35, 1.13, 1.52], ["Si", -2.51, 0.7, 1.54], ["N", -1.31, -2.36, 1.52], ["Si", 0.27, -3.12, -1.37]], "-1": [["N", 1.67, 1.52, 0.01], ["N", -0.96, 1.42, 1.59], ["N", -0.99, 1.47, -1.55], ["N", -2.4, -0.36, 0.01], ["N", 1.08, -2.66, 0.02], ["Si", -2.41, 0.62, -1.49], ["Si", -2.4, 0.61, 1.51], ["N", 2.43, -0.73, -1.43], ["N", 2.44, -0.73, 1.46], ["Si", 2.38, 1.05, -1.42], ["Si", 2.38, 1.05, 1.44], ["Si", -2.19, -2.09, 0.01], ["Si", 2.55, -1.7, 0.02], ["N", -1.28, -2.47, -1.43], ["N", -1.29, -2.48, 1.46], ["Si", -0.15, 2.09, -2.82]], "-2": [["N", -0.87, -0.55, 1.85], ["N", -0.89, -0.53, -1.86], ["N", 0.45, 2.1, 0.02], ["N", 2.0, -0.77, -0.01], ["N", -2.34, 1.71, 0.0], ["Si", 0.16, 0.01, -2.99], ["Si", 0.16, -0.04, 2.99], ["Si", -0.99, 2.86, 0.01], ["Si", -2.12, -1.55, 1.53], ["Si", -2.12, -1.55, -1.55], ["N", -2.01, -2.43, -0.01], ["Si", 2.02, 2.5, -0.01], ["Si", 2.66, -1.15, 1.45], ["Si", 2.66, -1.16, -1.46], ["N", 0.4, 1.73, -2.9], ["N", 0.37, 1.69, 2.93]]}}}, "notes": {"on all the methods": ["Charges from +4 to −2 were calculated, in a supercell of 84 atoms whose images lie 9.6 Å apart. There, at one mean-value k-point, away from Γ, VASP relaxed 88 defect structures with PBEsol, and then, with r²SCAN, the best at each charge that the defect held. A relaxation stops, often at its first step in the second functional, once it is predicted to gain under 4 meV more in the first or 8 meV in the second (16 after its first step), and that gain is counted. One that runs out of steps may have up to 50 meV left. The size correction (after Kumagai and Oba) uses a static permittivity of 7.7 to 7.8 by axis. Of the structures in PBEsol, 40 began from random distortions, at charges of +1, 0, −1 and −2. Where PBEsol left other forms near the best there, the lowest few were relaxed in r²SCAN too. Last, three in PBEsol began from the best structure of a nearby charge. That stage found no clearly lower state that is counted. Afterwards the best structure was relaxed again in r²SCAN with another net moment: 0 μB at +4. Such starting structures were picked by the spins that a hybrid or a second code had found in a first pass, by close d orbitals, or by the next charge's new spin. That gave a lower state, in the first supercell by 1.99 eV at +4 (from 2 to 0 μB).", "Only the nearest neighbours are listed, so longer bonds may be left out.", "Every value leaves out spin–orbit coupling, which in r²SCAN hardly changes the host's gap.", "The host was relaxed with its symmetry kept. On a coarser k-mesh that both codes took, VASP's gap with the supercell's PAW files differs from our DFT code's in HSE06 by −0.003 eV (−0.1%), and in DD-RSH-CAM by +0.005 eV (+0.1%).", "DD-RSH-CAM's share of exact exchange comes from the electronic permittivity in r²SCAN, and wasn't made self-consistent. Fitted to the screening in the random-phase approximation on r²SCAN's bands, its inverse range is 1.46 Å⁻¹.", "The search can still miss a lower structure. In 91 settled defects of a random sample, twelve further random starting structures at each charge that they held lowered the least energy at some Fermi level by over 0.1 eV in 11, in r²SCAN's first supercell. The median of those falls was 0.4 eV (17% of the gap), and the largest 1.9 eV. Counting unstable charges too, 27 of 424 states fell by over 0.1 eV. This record's values include no such further random structures.", "To scale any error here, 0.1 eV is 1.7% of this crystal's gap in HSE06. The tests and other runs of ours that the methods' notes cite mostly used earlier builds of the programs."], "on r²SCAN": ["Aligned by the mean electrostatic potential, HSE06's valence-band top lies 0.69 eV below r²SCAN's, and its conduction-band bottom 0.10 eV above r²SCAN's, whose gap is 4.98 eV with the supercell's settings. Unless it is said below, a deep level stays put while those edges move, so its depth changes by that edge's shift.", "With r²SCAN, VASP also relaxed the states that are stable or nearly so in a larger supercell, of 168 atoms whose images lie 13.2 Å apart, and corrected them likewise. That changed their energies by +0.77 eV at +4, +0.23 eV at +2, +0.01 eV at +1, +0.04 eV at 0, −0.03 eV at −1 and −0.07 eV at −2. One more state was run in that cell, but at a charge of +3, a carrier that was held in the first cell didn't stay localised there by our test, which can be too strict, so its energy is less sure. The results include those changes, while the structures and the relaxation that follows a capture are the first cell's. Any other charge takes the change of the nearest one that was repeated. Counting from the valence-band top, the first cell alone gave (+4/+1) at 0.19 eV; (+1/0) at 0.65 eV; (0/−1) at 1.30 eV; (−1/−2) at 2.24 eV. Not all of that is settled.", "At a charge of −2, it has 4 N at 2.12 to 2.15 Å, where Si had 4 N at 1.73 Å. At a charge of −1, with one unpaired electron and 74% of the atoms' spin on one N, it has 4 N at 2.26 to 2.43 Å, where Si had 4 N at 1.73 Å (of which 1 N is now 4.03 Å away), and lies 2.1 Å off the site. At a charge of 0, with two unpaired electrons and 70% of the atoms' spin on two N, it has 4 N at 2.24 to 2.45 Å, where Si had 4 N at 1.73 Å (of which 1 N is now 4.01 Å away), and lies 2.2 Å off the site. At a charge of +1, with three unpaired electrons and 57% of the atoms' spin on two N, it has 5 N at 2.26 to 2.73 Å, where Si had 4 N at 1.73 Å (of which 1 N is now 4.12 Å away), and lies 2.3 Å off the site.", "At a charge of +4 it or the atoms near it can rearrange, but the best such structure that was found misses being stable by 0.18 eV where it comes nearest: it has 6 N at 2.30 to 2.74 Å, where Si had 4 N at 1.73 Å (of which 3 N are now 3.03 to 3.10 Å away), and lies 2.0 Å off the site, and one N atom has moved 2.0 Å towards the defect's site, and two N have formed a bond of 1.50 Å.", "At a charge of −1 the defect can capture an electron from the conduction-band bottom, which frees 3.56 eV. The atoms then rearrange, by 13.7 amu^½ Å in mass-weighted distance, and give 1.04 eV to phonons, so the emission peaks at 2.53 eV. Of that relaxation, 0.38 eV is the correction for the cell's size, mostly for the ions' polarisation beyond it. The motion and its forces are only those within the cell. An atom moves by 1.5 Å or more, even to the nearest copy of the final structure. Any error in HSE06's gap passes into these energies. One pair of parabolas doesn't describe so long a move, so the phonons' energy, the Huang–Rhys factor and the barrier can't be trusted. The electron is taken from its band's edge, though by this method it first traps itself in this crystal, by perhaps 0.28 eV, which would lower the zero-phonon line by as much. In our tests of an earlier version of this method in GaN, emission peaks were 0.15 to 0.9 eV too low, or 4 to 26% of its gap.", "At a charge of +1, but for the move of the valence-band top to HSE06's, holes are bound hardly more deeply than in the perfect crystal, if at all, and may lie on the host. So that charge isn't counted. Whether a charge more positive than 0 is stable isn't known, since that turns on an energy that this method can't give.", "These numbers aren't settled, and are only for information. With the Fermi level at the valence-band top, the formation energy came out at 6.12 eV at a charge of +4, 7.85 eV at +3, 7.29 eV at +2 and 5.94 eV at +1. Counted from the valence-band top, the runs put the level (+1/0) at 0.68 eV.", "N₂ is taken as no richer than at 1000 K and 1 bar, and all else is at 0 K. With the Fermi level less than 0.74 eV below the conduction-band bottom its energy is below zero, so it would form until it had pushed the Fermi level back.", "The supercell's shape and volume were held, and the strain around this Ca reaches its images, so the formation energies may be too high or too low.", "HSE06 often makes so wide a gap too narrow, by a few tenths of an eV or, in the widest, by over 2 eV, so levels may lie further from one edge or both than is given, and one just inside the true gap may be missed. The edges' error also passes into the formation energies of charged states, and of those with a shallow or localised carrier.", "The search was cut short on the side of more positive charges, so one that isn't counted may be stable near the valence band.", "The chemical potentials rest on energies at 0 K in r²SCAN, by our DFT code, of the elements, the host and any competing phases, each relaxed within its symmetry and searched for lower magnetic states in small cells. Those phases were picked from lists of known and predicted crystals by earlier calculations and learned potentials' estimates, so one may have been missed. Unmeasured cells that seem to be only the host with a little of the guest weren't counted.", "At a charge of −1, 0 and +1 it has moved so far that it is really an interstitial beside a vacancy."], "on HSE06": ["Our DFT code then relaxed the perfect cell and eight of the defect's structures in HSE06, on the same lattice. The perfect cell's atoms hardly moved. The valence-band top and the gap of 5.77 eV are HSE06's by our DFT code for the crystal's own cell, whose atoms were relaxed likewise, but on a k-mesh and with its symmetry kept. That hardly changed the gap.", "The study in r²SCAN has these doubts. At a charge of +1, but for the move of the valence-band top to HSE06's, holes are bound hardly more deeply than in the perfect crystal, if at all, and may lie on the host. So that charge isn't counted. Whether a charge more positive than 0 is stable isn't known, since that turns on an energy that this method can't give. The hybrid started only from its structures, so a level beside a charge of +1 isn't settled here either.", "At each structure's end our DFT code searched for a lower electronic state, with the net spin free. The atoms were held in that search, so it can miss a state that is lower only once they have moved. For the states that count it found none more than 0.03 eV lower.", "With r²SCAN, VASP also relaxed the states that are stable or nearly so in a larger supercell, of 168 atoms whose images lie 13.2 Å apart, and corrected them likewise. That changed their energies by +0.77 eV at +4, +0.23 eV at +2, +0.01 eV at +1, +0.04 eV at 0, −0.03 eV at −1 and −0.07 eV at −2. One more state was run in that cell, but at a charge of +3, a carrier that was held in the first cell didn't stay localised there by our test, which can be too strict, so its energy is less sure. HSE06 wasn't run in that cell, and its energies at those charges are given the same changes. Any other charge takes the change of the nearest one that was repeated.", "As the Fermi level rises through the gap, the defect's charge seems to go from +4 to +1, then 0, then −1, then −2. (+4/+1) isn't settled, and came out 0.18 eV above the valence-band top and 5.59 eV below the conduction-band bottom. It takes more than one electron at once (negative U), and there the charge +3 lies 1.95 eV higher and +2 lies 1.01 eV higher. (+1/0) isn't settled, and came out 0.43 eV above the valence-band top and 5.34 eV below the conduction-band bottom. (0/−1) lies 1.01 eV above the valence-band top and 4.75 eV below the conduction-band bottom. (−1/−2) lies 1.80 eV above the valence-band top and 3.97 eV below the conduction-band bottom.", "Counting from the valence-band top, the study from r²SCAN's energies, in the same gap, has (+1/0) at 0.68 eV; (0/−1) at 1.23 eV; (−1/−2) at 2.21 eV. Not all of that study's levels are settled.", "At a charge of −2, it has 4 N at 2.12 Å, where Si had 4 N at 1.73 Å. At a charge of −1, with one unpaired electron and 69% of the atoms' spin on one N, it has 4 N at 2.22 to 2.42 Å, where Si had 4 N at 1.73 Å (of which 1 N is now 4.00 Å away), and lies 2.1 Å off the site. At a charge of 0, with two unpaired electrons and 69% of the atoms' spin on two N, it has 4 N at 2.23 to 2.45 Å, where Si had 4 N at 1.73 Å (of which 1 N is now 4.03 Å away), and lies 2.2 Å off the site. At a charge of +1, with three unpaired electrons and 65% of the atoms' spin on two N, it has 4 N at 2.25 to 2.44 Å, where Si had 4 N at 1.73 Å (of which 1 N is now 4.17 Å away), and lies 2.2 Å off the site. At a charge of +4, it has 6 N at 2.31 to 2.75 Å, where Si had 4 N at 1.73 Å (of which 3 N are now 3.01 to 3.08 Å away), and lies 2.0 Å off the site, and one N atom has moved 2.0 Å towards the defect's site, and two N have formed a bond of 1.48 Å.", "The defect's own relaxation in HSE06 gained 0.03 eV at +4, 0.04 eV at +3, 0.05 eV at +2, 0.12 eV at +1, 0.02 eV at 0, 0.02 eV at −1 and 0.01 eV at −2.", "At a charge of −1 the defect can capture an electron from the conduction-band bottom, which frees 3.97 eV. The atoms then rearrange, by 13.5 amu^½ Å in mass-weighted distance, and give 1.27 eV to phonons, so the emission peaks at 2.69 eV. Of that relaxation, 0.38 eV is the correction for the cell's size, mostly for the ions' polarisation beyond it. The motion and its forces are only those within the cell. An atom moves by 1.5 Å or more, even to the nearest copy of the final structure. Any error in HSE06's gap passes into these energies. One pair of parabolas doesn't describe so long a move, so the phonons' energy, the Huang–Rhys factor and the barrier can't be trusted. This hybrid's light, as it's calculated here, wasn't checked against measurement.", "That near the valence-band top, and at so high a charge, (+4/+1) may not lie in the gap at all, given the error of the correction for the cell's size. The search stops at a charge of +4, though the defect may have more electrons to lose. So a level may be missing where the Fermi level is low.", "HSE06 often makes so wide a gap too narrow, by a few tenths of an eV or, in the widest, by over 2 eV, so levels may lie further from one edge or both than is given, and one just inside the true gap may be missed.", "The search can miss holes that are trapped on separate anions, and the hybrid was given a further start for them only where its notes say so, on one choice of atoms. So a state with several holes may lie lower than any here, by some tenths of an eV or more, which would move or add levels on the valence band's side.", "At a charge of −1, 0, +1 and +4 it has moved so far that it is really an interstitial beside a vacancy.", "This Ca has no valence electron left to give once the defect's charge is −2, so at +4 the further holes are on the host's atoms."], "on DD-RSH-CAM": ["Our DFT code then relaxed the perfect cell and eight of the defect's structures in DD-RSH-CAM, on the same lattice. The perfect cell's atoms moved by up to 0.01 Å, which gained 0.00 eV, and the defect's structures were given the same moves beforehand. The valence-band top and the gap of 6.87 eV are DD-RSH-CAM's by our DFT code for the crystal's own cell, whose atoms were relaxed likewise, but on a k-mesh and with its symmetry kept. That hardly changed the gap. DD-RSH-CAM's share of exact exchange falls from 100% at short range to 25% at long range, which is the inverse of the crystal's electronic permittivity, and is half way between at 0.3 Å.", "The study in r²SCAN has these doubts. At a charge of +1, but for the move of the valence-band top to HSE06's, holes are bound hardly more deeply than in the perfect crystal, if at all, and may lie on the host. So that charge isn't counted. Whether a charge more positive than 0 is stable isn't known, since that turns on an energy that this method can't give. The hybrid started only from its structures, so a level beside a charge of +1 isn't settled here either.", "At each structure's end our DFT code searched for a lower electronic state, with the net spin free. The atoms were held in that search, so it can miss a state that is lower only once they have moved. For the states that count it found none more than 0.03 eV lower.", "With r²SCAN, VASP also relaxed the states that are stable or nearly so in a larger supercell, of 168 atoms whose images lie 13.2 Å apart, and corrected them likewise. That changed their energies by +0.77 eV at +4, +0.23 eV at +2, +0.01 eV at +1, +0.04 eV at 0, −0.03 eV at −1 and −0.07 eV at −2. One more state was run in that cell, but at a charge of +3, a carrier that was held in the first cell didn't stay localised there by our test, which can be too strict, so its energy is less sure. DD-RSH-CAM wasn't run in that cell, and its energies at those charges are given the same changes. Any other charge takes the change of the nearest one that was repeated.", "As the Fermi level rises through the gap, the defect's charge seems to go from +4 to +1, then 0, then −1, then −2. (+4/+1) isn't settled, and came out 0.63 eV above the valence-band top and 6.24 eV below the conduction-band bottom. It takes more than one electron at once (negative U), and there the charge +3 lies 1.84 eV higher and +2 lies 1.19 eV higher. (+1/0) isn't settled, and came out 1.13 eV above the valence-band top and 5.74 eV below the conduction-band bottom. (0/−1) lies 1.72 eV above the valence-band top and 5.15 eV below the conduction-band bottom. (−1/−2) lies 2.42 eV above the valence-band top and 4.45 eV below the conduction-band bottom.", "Counting from the valence-band top, the study from r²SCAN's energies, in HSE06's gap of 5.8 eV, has (+1/0) at 0.68 eV; (0/−1) at 1.23 eV; (−1/−2) at 2.21 eV. That puts (+1/0) 5.09 eV, (0/−1) 4.54 eV and (−1/−2) 3.56 eV below HSE06's conduction-band bottom. Not all of that study's levels are settled.", "At a charge of −2, it has 4 N at 2.12 Å, where Si had 4 N at 1.73 Å. At a charge of −1, with one unpaired electron and 71% of the atoms' spin on one N, it has 4 N at 2.20 to 2.42 Å, where Si had 4 N at 1.73 Å (of which 1 N is now 3.88 Å away), and lies 2.1 Å off the site. At a charge of 0, with two unpaired electrons and 72% of the atoms' spin on two N, it has 4 N at 2.22 to 2.46 Å, where Si had 4 N at 1.73 Å (of which 1 N is now 4.04 Å away), and lies 2.2 Å off the site. At a charge of +1, with three unpaired electrons and 72% of the atoms' spin on two N, it has 4 N at 2.24 to 2.45 Å, where Si had 4 N at 1.73 Å (of which 1 N is now 4.20 Å away), and lies 2.2 Å off the site. At a charge of +4, it has 6 N at 2.30 to 2.76 Å, where Si had 4 N at 1.73 Å (of which 3 N are now 3.01 to 3.07 Å away), and lies 2.0 Å off the site, and one N atom has moved 2.0 Å towards the defect's site, and two N have formed a bond of 1.48 Å.", "The defect's own relaxation in DD-RSH-CAM gained 0.05 eV at +4, 0.12 eV at +3, 0.15 eV at +2, 0.28 eV at +1, 0.06 eV at 0, 0.10 eV at −1 and 0.01 eV at −2.", "At a charge of −1 the defect can capture an electron from the conduction-band bottom, which frees 4.45 eV. The atoms then rearrange, by 13.3 amu^½ Å in mass-weighted distance, and give 1.62 eV to phonons, so the emission peaks at 2.83 eV. Of that relaxation, 0.40 eV is the correction for the cell's size, mostly for the ions' polarisation beyond it. The motion and its forces are only those within the cell. An atom moves by 1.5 Å or more, even to the nearest copy of the final structure. Any error in DD-RSH-CAM's gap passes into these energies. One pair of parabolas doesn't describe so long a move, so the phonons' energy, the Huang–Rhys factor and the barrier can't be trusted. This hybrid's light, as it's calculated here, wasn't checked against measurement.", "The search stops at a charge of +4, though the defect may have more electrons to lose. So a level may be missing where the Fermi level is low.", "The search can miss holes that are trapped on separate anions, and the hybrid was given a further start for them only where its notes say so, on one choice of atoms. So a state with several holes may lie lower than any here, by some tenths of an eV or more, which would move or add levels on the valence band's side.", "At a charge of −1, 0, +1 and +4 it has moved so far that it is really an interstitial beside a vacancy.", "This Ca has no valence electron left to give once the defect's charge is −2, so at +4 the further holes are on the host's atoms."]}, "run_times": ["HSE06 single point, with a search for lower states, in our DFT code (84 atoms): 217 s on 8 vCPUs (AMD EPYC).", "HSE06 relaxation, with a search for lower states, in our DFT code, 2 runs (84 atoms): 79 to 454 s each on 8 vCPUs (AMD EPYC, Intel Xeon).", "HSE06 band edges of the host in our DFT code (14 atoms): 9 s on 16 vCPUs (AMD EPYC).", "HSE06 relaxation of the host's own cell in our DFT code (14 atoms): 15 s on 8 vCPUs (AMD EPYC).", "HSE06 band edges of the host in our DFT code (14 atoms): 36 s on 8 vCPUs (Intel Xeon).", "HSE06 relaxation, with a search for lower states, in our DFT code, 6 runs (84 atoms): 17 to 61 s each on one H200.", "HSE06 relaxation, with a search for lower states, in our DFT code (84 atoms): 16 s on one H100.", "DD-RSH-CAM single point, with a search for lower states, in our DFT code (84 atoms): 264 s on 8 vCPUs (AMD EPYC).", "DD-RSH-CAM relaxation, with a search for lower states, in our DFT code, 2 runs (84 atoms): 142 to 889 s each on 8 vCPUs (AMD EPYC, Intel Xeon).", "DD-RSH-CAM band edges of the host in our DFT code (14 atoms): 12 s on 16 vCPUs (AMD EPYC).", "DD-RSH-CAM relaxation of the host's own cell in our DFT code (14 atoms): 55 s on 8 vCPUs (Intel Xeon).", "DD-RSH-CAM band edges of the host in our DFT code (14 atoms): 49 s on 8 vCPUs (Intel Xeon).", "DD-RSH-CAM relaxation, with a search for lower states, in our DFT code, 7 runs (84 atoms): 21 to 56 s each on one H200.", "HSE06 single point, with a search for lower states, in our DFT code (84 atoms): 12 s on one H200.", "DD-RSH-CAM single point, with a search for lower states, in our DFT code (84 atoms): 18 s on one H200.", "HSE06 single point of a reference in our DFT code, 2 runs (1 to 2 atoms): 13 to 14 s each on 8 vCPUs (AMD EPYC).", "r²SCAN single point, with a search for lower states, in our DFT code, 5 runs (84 atoms): 31 to 160 s each on 8 vCPUs (AMD EPYC, Intel Xeon).", "r²SCAN single point of a reference in our DFT code, 2 runs (1 to 2 atoms): 3 s each on 8 vCPUs (AMD EPYC).", "G₀W₀ of the host in our DFT code (14 atoms): 8 s on 16 vCPUs (AMD EPYC).", "G₀W₀ of a doped supercell in our DFT code (84 atoms): 91 s on 16 vCPUs (Intel Xeon)."]}